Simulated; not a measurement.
{"step": "BOC(CH3)(CHC(CH3)(O))* → acac* + B*", "abbreviations": {"acac": "acetylacetonate, C5H7O2"}, "face": "Ru(10-11)", "about": "Part of a network of reactions for the thermal atomic layer deposition of Ru on itself. The slab was cut from the crystal at rev-vdW-DF2's lattice (a = 2.711, c = 4.276 Å), and is 6.5 Å thick, with its lowest 50% of atoms held. In rev-vdW-DF2 its surface energy is 10% above that of the lowest face that was tried, (0001). In rev-vdW-DF2's tests of this slab with Cl, CO and an adatom, a finer k-mesh than the energies' moved an energy of adsorption by up to 0.02 eV (1.0%), a wider cell (where the site was the same) by 0.008 eV (0.4%), and more held layers by 0.09 eV (4.8%), where the percentages are of those energies' mean size.", "method": "Plane-wave PAW DFT in our DFT code. rev-vdW-DF2 made the structures and vibrations, from starts that learned potentials proposed, and r²SCAN+rVV10, optB88-vdW and RPBE are single points on those structures. optB88-vdW is close kin to rev-vdW-DF2, so their agreement shows little, and RPBE has no dispersion, so it binds large fragments too weakly. A star marks what is adsorbed. Each fragment is alone in its cell on a clean face, where a film that grows is crowded and rough. Energies are electronic, with no zero-point energy unless they say so. The slab is Ru56, with its lowest 28 atoms held, in a cell of 0.93 nm² by 25 Å, with a dipole correction. Its k-mesh is 2×2 shifted for structures and 3×3 for energies, which are extrapolated from a Gaussian smearing of 0.2 eV. Each energy had a search for lower electronic states. rev-vdW-DF2's also tested for a magnet, and the other methods have spin only where it found one. Wavenumbers are with the slab held still, so by the reduced mass the stretch of a bond to one of its atoms is too low, by up to about half where that atom is much the lighter. Reactants and products are each at their lowest found, and apart, from runs that aren't among those timed here. Atoms count as bonded within 1.22 times the sum of their covalent radii plus 0.1 Å, and hollows of different stacking aren't told apart.", "search": "The learned potential PET-MAD began 18 scans and 40 guesses with the bonds half made, and refined the lowest, which it also tried at 24 other places. Another learned potential climbed from 32 copies of the lowest tops. DFT tried 3 of the lowest paths, and a lower one may exist. Moves between sites and conformers are taken to be faster than the step. One calculator jumped between all these structures, which is the likely cause of any warning on its trajectory's energy.", "known_errors": ["Against 15 barriers of small molecules on Ru, Rh, Ir and NiAl, derived from measurements (three are those of functionals that match molecular beams, one of them RPBE), the mean absolute error was 0.41 eV (46% of the mean size) in rev-vdW-DF2, 0.50 (55%) in r²SCAN+rVV10, 0.35 (39%) in optB88-vdW and 0.16 (18%) in RPBE. On average rev-vdW-DF2 put the 7 from the gas 0.56 eV (77%) too low, the 5 splittings on the surface 0.29 eV (31%) too low and the 3 recombinations 0.28 eV (22%) too high. In rev-vdW-DF2, 29 differences between them of over 0.2 eV (0.87 on average) were 58% off, and 86% had the right sign. So rev-vdW-DF2 missed our pass mark (0.2 eV and 25%, with differences under 50% off and 85% right in sign). RPBE met it. Trends between faces are barely tested. No measured case had a halogen, a precursor or a large ligand, or was on Mo or a silicide.", "A random 162 steps were searched again on PET-MAD alone, about three times as hard and from another seed. In rev-vdW-DF2 its top was over 0.1 eV lower (about 14% of a typical barrier) in 24, and that much higher in 11. Only 10 of the lower ones were converged saddles that lead to the products, and those were at most 0.5 eV lower.", "As a test of the program alone, VASP made r²SCAN+rVV10 single points on the same structures for 1099 steps of smaller fragments without spin. Its barriers differed from our DFT code's by a mean 0.004 eV (0.6% of their mean size), and by at most 0.03."], "outcome": "The top is a saddle that was converged on DFT's forces, with a negative curvature along its mode. DFT relaxations from its two sides gave the structures before and after it. Those could stop at 0.05 eV/Å, so either may be a shelf and no true minimum.", "top_above_the_reactants_eV": {"rev-vdW-DF2": 1.04, "r²SCAN+rVV10": 0.97, "optB88-vdW": 1.11, "RPBE": 1.1, "range": "0.14 eV, 13% of their mean size (0.14 eV without RPBE)"}, "reaction_energy_eV": {"rev-vdW-DF2": -0.1, "r²SCAN+rVV10": -0.27, "optB88-vdW": -0.03, "RPBE": -0.02, "range": "0.25 eV, 238% of their mean size (0.24 eV without RPBE)", "signs": "too near zero to tell"}, "rates": {"about": "By transition-state theory, at kT/h over the highest in free energy of the top and the two sides, with no tunnelling, diffusion or count of equivalent paths. Where two fragments meet, a constant is per site, and is to be multiplied by both coverages. The adsorbate's atoms vibrate harmonically on a rigid slab, with imaginary modes and those under 50 cm⁻¹ raised to that, which understates the entropy of what is loosely bound.", "°C": [200, 300, 400], "forward": {"rev-vdW-DF2_zero_point_change_to_the_top_eV": -0.04, "rev-vdW-DF2_prefactor_over_the_top_at_300_°C_per_s": "3.4e+12", "log10_rate_constant_per_s": {"rev-vdW-DF2": [1.9, 3.8, 5.1], "r²SCAN+rVV10": [2.6, 4.4, 5.6], "optB88-vdW": [1.2, 3.2, 4.6], "RPBE": [1.3, 3.3, 4.7], "range": [1.4, 1.2, 1.0], "range_without_RPBE": [1.4, 1.2, 1.0]}}, "backward": {"rev-vdW-DF2_zero_point_change_to_the_top_eV": -0.02, "rev-vdW-DF2_prefactor_over_the_top_at_300_°C_per_s": "1.0e+13", "log10_rate_constant_per_s": {"rev-vdW-DF2": [1.0, 3.1, 4.6], "r²SCAN+rVV10": [-0.1, 2.2, 3.9], "optB88-vdW": [1.1, 3.2, 4.7], "RPBE": [1.2, 3.3, 4.8], "range": [1.3, 1.1, 0.9], "range_without_RPBE": [1.2, 1.0, 0.8]}}}, "in_rev-vdW-DF2": {"apart": {"BOC(CH3)(CHC(CH3)(O))*": "B to 4 Ru; C to 1 Ru (×2); C to 2 Ru; O to 2 Ru", "B*": "B to 5 Ru", "acac*": "C to 1 Ru (×3); H to 1 Ru; C to 2 Ru; O to 2 Ru (×2)"}, "along_the_path": {"before": {"eV_against_the_top_on_the_structures_mesh": -0.85, "parting_B1–O2_Å": 1.4, "bonded": "B to 4 Ru; C to 1 Ru (×3); O to 2 Ru"}, "top": {"eV_against_the_top_on_the_structures_mesh": 0.0, "parting_B1–O2_Å": 2.06, "bonded": "B to 5 Ru; O to 1 Ru; C to 1 Ru (×3); C to 2 Ru; H to 1 Ru; O to 2 Ru"}, "after": {"eV_against_the_top_on_the_structures_mesh": -0.03, "parting_B1–O2_Å": 2.35, "bonded": "B to 5 Ru; O to 1 Ru; C to 1 Ru (×3); C to 2 Ru; H to 1 Ru; O to 2 Ru"}}, "at_the_top": {"bonds_to_the_slab_Å": {"B1–Ru(s)": [2.07, 2.08, 2.08, 2.14, 2.56], "O2–Ru(s)": [2.17], "C3–Ru(s)": [2.2], "C8–Ru(s)": [2.17], "C10–Ru(s)": [2.4, 2.44], "C11–Ru(s)": [2.5], "H13–Ru(s)": [1.97], "O15–Ru(s)": [2.1, 2.17]}, "own_bonds_Å": {"O2–C3": 1.33, "C3–C4": 1.51, "C3–C8": 1.49, "C8–C10": 1.46, "C10–C11": 1.51, "C11–H13": 1.15, "C10–O15": 1.39}, "bader_charge_e": -0.91, "bader_charges_e": {"B1": 0.06, "O2": -1.01, "C3": 0.55, "C4": 0.02, "C8": -0.12, "C10": 0.4, "C11": -0.03, "O15": -1.01}, "work_function_eV": {"clean": 5.2, "with_it": 4.36}, "d_band_centre_of_the_bonded_atoms_when_clean_eV": -1.43, "largest_move_of_a_slab_atom_Å": 0.22, "wavenumbers_cm-1": "114i 104 140 169 187 217 222 246 254 279 312 337 409 446 475 519 520 556 575 584 754 824 843 928 965 996 1000 1071 1166 1179 1237 1302 1326 1340 1370 1412 1424 1499 2437 2912 2945 2988 2995 3045 3063", "structure_Å": "B1 0.00 0.00 0.60; O2 -0.94 0.91 2.19; C3 -2.18 1.40 2.16; C4 -2.36 2.61 3.04; H5 -2.40 2.26 4.09; H6 -3.27 3.17 2.82; H7 -1.48 3.27 2.95; C8 -3.29 0.44 1.90; H9 -3.19 -0.52 2.41; C10 -4.66 0.92 1.70; C11 -5.78 0.29 2.50; H12 -6.15 1.04 3.23; H13 -6.75 0.03 1.95; H14 -5.45 -0.62 3.01; O15 -4.80 2.28 1.48; Ru(s) -0.23 0.03 -1.96; Ru(s) 1.35 -1.34 -0.25; Ru(s) 1.37 1.41 -0.26; Ru(s) -1.31 1.55 0.15; Ru(s) -1.35 -1.45 0.02; Ru(s) -3.53 0.06 -0.23; Ru(s) -6.21 0.01 0.05; Ru(s) -3.64 2.79 -0.29; Ru(s) -6.27 2.79 0.07"}}, "run_times": ["a search for a fragment's poses with the learned potential PET-MAD (71 atoms): 581 s on 16 vCPUs (AMD EPYC).", "a search for a step's saddles with the learned potential PET-MAD (71 atoms): 859 s on 16 vCPUs (AMD EPYC).", "rev-vdW-DF2 search for a saddle and its ends in our DFT code, with the learned potential PET-MAD choosing the steps (71 atoms): 610 s on 16 vCPUs (AMD EPYC).", "rev-vdW-DF2 relaxation of a slab in our DFT code (56 atoms): 27 s on 16 vCPUs (AMD EPYC).", "rev-vdW-DF2 single point on a slab in our DFT code, with a search for lower electronic states, 3 runs (56 to 71 atoms): 19 to 967 s each on 16 vCPUs (AMD EPYC, Intel Xeon).", "r²SCAN+rVV10 single point on a slab in our DFT code, with a search for lower electronic states, 2 runs (56 to 71 atoms): 107 to 168 s each on 16 vCPUs (AMD EPYC).", "optB88-vdW single point on a slab in our DFT code, with a search for lower electronic states, 2 runs (56 to 71 atoms): 53 to 68 s each on 16 vCPUs (AMD EPYC, Intel Xeon).", "RPBE single point on a slab in our DFT code, with a search for lower electronic states, 2 runs (56 to 71 atoms): 29 to 118 s each on 16 vCPUs (AMD EPYC, Intel Xeon).", "searches for saddles and their ends with a learned potential, and not DFT (71 atoms): 20 s on one shared H100.", "rev-vdW-DF2 force constants of an adsorbate by finite differences in our DFT code, 3 runs (71 atoms): 372 to 761 s each on 16 vCPUs (AMD EPYC, Intel Xeon)."]}